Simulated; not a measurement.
{"formula": "La21Fe8C12Bi7", "space_group": "Fm-3m", "property": "surface energy and work function", "of": {"face": "(1 1 0)", "termination": "2 Bi, with 2 La at 0.84 Å and 4 La at 1.43 Å beneath it as cut"}, "method": {"name": "r²SCAN on a slab", "program": "dft", "known_error": "In our r²SCAN tests on four faces of Fe and Ni, work functions were 0.25 to 1.0 eV too low, and Fe's mean surface energy matched measurement; other magnets' are untested."}, "notes": ["The slab was started in the crystal's magnetic order, and no other was tried at the face.", "The surface stress is rough: in our test on one face of a metal, it went from 0.8 to 1.9 N/m with the mesh and the thickness.", "The moments are sizes, for each element's outermost atoms, however deep those lie. Each is within a sphere whose radius is about 0.4 of its atom's shortest bond, so a change in that bond at the face changes the value by that alone.", "The cut isn't flat, but goes round some atoms.", "The cut breaks 16.3 La–La (3.69 to 4.04 Å), 11.2 La–Bi (3.44 to 4.03 Å), 4.1 La–C (2.56 Å) and 4.1 La–Fe (3.29 Å) bonds per nm², for the two new faces together.", "The slab is bare and stoichiometric. A learned potential (PET-OMat) chose its cut and starting positions, from which r²SCAN relaxed it. A reconstruction may have been missed, and no other thickness was tried.", "The values leave out spin–orbit coupling.", "The remaining notes are on the crystal's structure and ground state.", "r²SCAN can give a metal moments that are too large, or that the real one lacks, and can choose the wrong order."], "caution": "The crystal's structure or ground state is in some doubt; see the notes after the results.", "structure": {"cell": {"a": 16.647}, "sites": [["La", "4a", 0, 0, 0], ["La", "32f", 0.1389, 0.1389, 0.1389], ["La", "48i", 0.5, 0.1716, 0.1716], ["Fe", "32f", 0.3052, 0.3052, 0.3052], ["C", "48g", 0.1068, 0.25, 0.25], ["Bi", "4b", 0.5, 0.5, 0.5], ["Bi", "24e", 0.207, 0, 0]], "relaxed_in": "r²SCAN", "starting_structure": "a measured one from the Crystallography Open Database", "slab": {"atoms": 96, "thickness_A": 11.8, "surface_cell": {"a": 11.76, "b": 16.67, "gamma": 90.0}}}, "values": {"surface_energy_J_per_m2": 1.01, "work_function_eV": 3.0, "tensile_surface_stress_averaged_over_directions_N_per_m": 0.7, "outer_atoms_move_out_from_slab_middle_A": {"Bi": -0.22}, "moment_within_spheres_of_topmost_atoms_μB": {"Fe": 2.17}, "their_moment_within_spheres_in_the_crystal_μB": {"Fe": 2.01}}, "ground_state": {"method": "r²SCAN", "program": "dft", "energy_above_hull_meV_per_atom": 0, "magnetic_order": "antiferromagnetic"}, "notes_on_the_results": {"notes": ["The remaining notes are on the crystal's structure and ground state.", "In its magnetic order, a distortion shifts atoms by up to 0.02 Å, which is averaged out in the structure that is given."]}, "run_times": {"this_property": ["The learned potential PET-OMat, first guess at the structure, which DFT may not use (96 atoms): 16 s on 4 vCPUs (AMD EPYC).", "The learned potential PET-OMat, screening and relaxations of candidate slabs, 2 runs (at most 96 atoms): 60 s (1 face) and 81 s (2 faces) on 16 vCPUs (Intel Xeon).", "r²SCAN relaxation in a fixed cell, 3 runs (96 atoms, spin-polarised, cell with vacuum): from 7.8 min (16 k-points, 7 steps) to 13 min (12 k-points, 8 steps) on 32 vCPUs (AMD EPYC), summing to 29 min.", "r²SCAN single point, 5 runs (96 atoms, spin-polarised): from 3.6 min (100 k-points) to 14 min (25 k-points, cell with vacuum) on 16 vCPUs (AMD EPYC), summing to 50 min.", "Together these used 30 vCPU-hours.", "These runs were for 3 cuts of its faces together."]}}